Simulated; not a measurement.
{"formula": "Zr2Mo4In3C3", "space_group": "C2/c", "property": "Bader charges", "method": {"name": "r²SCAN, with Bader's analysis of the density", "program": "our DFT code", "known_error": "In our tests on over 100 crystals, our DFT code's and VASP's mean charges of an element differed by 0.01 e in the median, and by about 0.3 e at most, in perchlorates, where our DFT code's match a calculation with all the electrons."}, "notes": ["A Bader charge is not an oxidation state: in a salt it's usually smaller, and in an alloy it also counts how the atoms share the space.", "Our own script averages the atoms' charges, and gives any maximum of the density on a bond between two like atoms of a non-metal or metalloid to those atoms.", "Electrons between the atoms, as in an electride, count as an atom's unless the density has a maximum there."], "values": {"mean_charges_e": {"Zr": 1.66, "Mo": 0.76, "In": -0.45, "C": -1.67}, "mean_basin_volumes_Å3": {"Zr": 13.7, "Mo": 15.2, "In": 22.5, "C": 10.8}}, "structure": {"cell": {"a": 9.613, "b": 5.575, "c": 14.389, "beta": 103.17}, "sites": [["Zr", "8f", 0.0501, 0.0824, 0.9042], ["Mo", "8f", 0.1086, 0.4148, 0.0742], ["Mo", "8f", 0.2255, 0.4185, 0.4256], ["In", "4e", 0, 0.5263, 0.25], ["In", "8f", 0.1944, 0.1092, 0.2502], ["C", "4c", 0.25, 0.25, 0], ["C", "8f", 0.0839, 0.2504, 0.5001]], "relaxed_in": "r²SCAN", "starting_structure": "a calculated one from the Open Quantum Materials Database"}, "ground_state": {"method": "r²SCAN", "program": "our DFT code", "energy_above_hull_meV_per_atom": 40, "magnetic_order": "none"}, "run_times": {"this_property": ["Our DFT code, r²SCAN single point with Bader charges (24 atoms, 243 k-points): 59 s on 16 vCPUs (Intel Xeon)."]}}